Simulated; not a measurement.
{"property": "how strain changes a hop's barrier", "host": "silicon", "formula": "Si", "defect": "an interstitial C", "symbol": "C_i", "method": "Plane-wave PAW DFT, in a supercell of 256 sites with one k-point away from Γ, Gaussian smearing of 0.01 eV and no symmetry, at 0 K and without vibrations, dispersion or spin–orbit coupling. The starts are the lowest form and the highest saddle of the lowest path for long-range travel that a search with elastic bands had found in r²SCAN, without strain and with an older build. r²SCAN relaxed the atoms to 0.005 eV/Å without strain, and to 0.01 at each strain of the series. The saddle, to twice those forces, came from a minimum-mode search that tested its curvature and order once but not its ends, and was mostly followed by relaxations across that mode and our own Newton steps along it. HSE06 and PBEsol each moved the atoms again, without strain. Each method has its own lattice and elastic constants, and its cutoff's middle is 450 eV in r²SCAN, 390 eV in HSE06 and 390 eV in PBEsol. Each relaxed cell was searched for lower electronic states. A strained one starts from the unstrained structure and magnetic order, so another form may come lower under strain. Dipoles come from the stress less the perfect supercell's, averaged over the defect's own symmetry.", "known_error": "This kind missed its check against measurements. The main methods missed five measured migration volumes, all small, by 93% of their mean size on average. Only one was in a host with a gap, germanium, where r²SCAN has the right sign but over twice the size. No saddle's anisotropy was checked. A migration volume can depend on the supercell's size, mostly in oxides and Ge. In r²SCAN a larger supercell changed 13 of 77 migration volumes by over 10% and 0.5 Å³, with a median of 19% among those. Ten of them were among the 32 in oxides, and two among the five in Ge.", "definitions": "Strain and stress are positive in tension. The conventional cell's a lies along x and its b in the plane of x and y, and tensors are listed as xx, yy, zz, yz, xz and xy. The elastic dipole is minus the formation energy's slope in the strain, with the atoms' chemical potentials fixed. The relaxation volume is that energy's slope in the pressure, where 1 Å³ is 6.24 meV/GPa. It's the crystal's change of volume at a fixed number of sites. An atom's listed neighbours are only its nearest, and may leave out bonds that are over about a tenth longer. The barrier is the saddle's energy over the lowest form's, which needn't lie beside it, and leaves out the defect's formation. The migration dipole is the saddle's less the mean over the lowest form's orientations, and a positive migration volume means that pressure raises the barrier. Under biaxial strain the crystal is a film on the named plane with a free face, and under uniaxial stress a bar along the named direction with free sides, both by linear elasticity. Slopes are for the printed orientation under each equivalent plane or direction. The series takes at each sign the one that lowers the energy most, as if the defect could turn, and does so for the form and the saddle separately, so it gives the easiest copy of this hop, which needn't be enough for long-range travel. The barrier's slopes hold only while a strain splits the lowest form's orientations by less than kT.", "notes": ["This charge needn't be the stable one at a given Fermi level."], "host_crystal": {"space_group": "Fd-3m", "a_b_c_Å": {"r²SCAN": [5.444, 5.444, 5.444], "HSE06": [5.439, 5.439, 5.439], "PBEsol": [5.432, 5.432, 5.432]}, "volume_per_atom_Å3": {"r²SCAN": 20.17, "HSE06": 20.11, "PBEsol": 20.04}, "bulk_modulus_GPa": {"r²SCAN": 97, "HSE06": 98, "PBEsol": 94}, "elastic_constants_in_r²SCAN_GPa": {"C11": 168, "C12": 61, "C44": 81}, "band_gap_eV": {"r²SCAN": 0.77, "HSE06": 1.14, "PBEsol": 0.47}, "gap_under_pressure_meV_per_GPa": {"r²SCAN": -17.7, "HSE06": -17.8, "PBEsol": -18.8}}, "lowest_form": {"charge": 0, "net_spin_μB": 0, "structure_in_r²SCAN": {"point_group_within_0.04_Å": "mm2", "in_words": "One C lies between the sites, with 3 Si at 1.73 to 1.81 Å. One Si has 1 C at 1.73 Å and 2 Si at 2.29 Å, and lies 0.65 Å from a site of Si, which in the perfect crystal has 4 neighbours at a mean 2.36 Å. The host's other largest moves are Si by 0.31 Å and Si by 0.31 Å.", "nearest_atoms_Å": ["Si 0.87 0.00 0.00", "C -0.87 0.00 0.00", "Si -1.38 1.23 1.23", "Si -1.39 -1.23 -1.23", "Si 1.83 -1.47 1.47", "Si 1.83 1.47 -1.47"]}, "Bader_charges_and_volumes_in_r²SCAN": "C -2.73 e and 20.4 Å³; Si +0.46 e and 18.3 Å³", "elastic_dipole_eV": {"r²SCAN": [15.1, -0.4, -0.4, -4.6, 0.0, 0.0], "HSE06": [15.0, -0.4, -0.4, -4.6, 0.0, 0.0], "PBEsol": [13.4, -0.7, -0.7, -4.3, 0.0, 0.0]}, "relaxation_volume_Å3": {"r²SCAN": 7.9, "HSE06": 7.8, "PBEsol": 6.9}}, "saddle": {"charge": 0, "net_spin_μB": 0, "structure_in_r²SCAN": {"point_group_within_0.04_Å": "2", "in_words": "One C lies between the sites, with 2 Si at 1.86 Å and 2 Si at 2.06 Å. The host's other largest moves are Si by 0.36 Å, Si by 0.36 Å, Si by 0.33 Å and Si by 0.33 Å.", "nearest_atoms_Å": ["C 0.00 0.00 0.00", "Si -1.77 0.01 -0.56", "Si 0.01 -1.77 0.56", "Si 0.02 1.05 -1.77", "Si 1.05 0.02 1.77"]}, "elastic_dipole_eV": {"r²SCAN": [5.5, 5.5, -5.6, 4.1, -4.1, -1.0], "HSE06": [5.4, 5.4, -5.9, 4.3, -4.3, -0.9], "PBEsol": [4.3, 4.3, -5.7, 4.1, -4.1, -0.5]}, "relaxation_volume_Å3": {"r²SCAN": 3.0, "HSE06": 2.6, "PBEsol": 1.7}}, "hop": {"largest_moves_between_its_ends": "C by (-0.3, 0.3, -1.4) Å, Si by (-0.8, -0.2, -0.1) Å and Si by (0.2, 0.8, -0.1) Å", "barrier_eV": {"r²SCAN": 0.68, "HSE06": 0.76, "PBEsol": 0.46}, "migration_dipole_eV": {"r²SCAN": [0.8, 0.8, -10.4, 4.1, -4.1, -1.0], "HSE06": [0.6, 0.6, -10.7, 4.3, -4.3, -0.9], "PBEsol": [0.3, 0.3, -9.7, 4.1, -4.1, -0.5]}, "migration_volume_Å3": {"r²SCAN": -4.9, "HSE06": -5.2, "PBEsol": -5.2}, "slopes_of_the_barrier": {"meV_per_%_of_biaxial_strain": {"(0 0 1)": {"r²SCAN": -91, "HSE06": -91, "PBEsol": -83}, "(0 1 0), (1 0 0)": {"r²SCAN": 102, "HSE06": 105, "PBEsol": 96}}, "meV_per_%_of_strain_under_uniaxial_stress": {"[1 1 0]": {"r²SCAN": -33, "HSE06": -33, "PBEsol": -33}, "[1 -1 0]": {"r²SCAN": -53, "HSE06": -52, "PBEsol": -43}, "[1 0 -1], [0 1 1]": {"r²SCAN": 4, "HSE06": 3, "PBEsol": 1}, "[1 0 1], [0 1 -1]": {"r²SCAN": 92, "HSE06": 96, "PBEsol": 89}}}, "classical_rates_with_an_assumed_prefactor_of_1e13_per_s": {"at_400_°C": {"log10_of_hops_per_s": {"r²SCAN": 7.9, "HSE06": 7.3, "PBEsol": 9.5}, "factor_at_1_GPa_of_pressure": {"r²SCAN": 1.7, "HSE06": 1.7, "PBEsol": 1.7}, "range_of_the_methods_in_decades": 2.2}, "at_1000_°C": {"log10_of_hops_per_s": {"r²SCAN": 10.3, "HSE06": 10.0, "PBEsol": 11.2}, "factor_at_1_GPa_of_pressure": {"r²SCAN": 1.3, "HSE06": 1.3, "PBEsol": 1.3}, "range_of_the_methods_in_decades": 1.2}}}, "agreement_of_the_methods": "Each of the defect's volumes and slopes has 3 methods. Of the 8 that aren't close to zero, they agree on every sign, and their range is a median 9% of the largest size.", "series_in_r²SCAN": {"hydrostatic_pressure": {"volume_change_%": [-1.5, 0.0, 1.5], "pressure_GPa": [1.5, 0.0, -1.4], "lowest_form": {"change_in_formation_energy_meV": [72, 0, -71], "mean_distance_from_C_to_its_3_nearest_Si_Å": [1.781, 1.785, 1.789]}, "saddle": {"change_in_formation_energy_meV": [26, 0, -28], "mean_distance_from_C_to_its_4_nearest_Si_Å": [1.948, 1.956, 1.963]}, "barrier_eV": [0.629, 0.675, 0.718]}, "biaxial_strain_on_(0 0 1)_unless_another_is_named": {"strain_%": [-2.0, -1.0, 0.0, 1.0, 2.0], "stress_GPa": [-3.91, -1.9, 0.0, 1.78, 3.46], "volume_change_per_unit_strain": 1.27, "lowest_form": {"plane": ["(1 0 0)", "(1 0 0)", null, "(0 0 1)", "(0 0 1)"], "change_in_formation_energy_meV": [-252, -122, 0, -170, -364], "mean_distance_from_C_to_its_3_nearest_Si_Å": [1.778, 1.781, 1.785, 1.791, 1.797]}, "saddle": {"plane": ["(0 1 0)", "(0 1 0)", null, "(0 0 1)", "(0 0 1)"], "change_in_formation_energy_meV": [-63, -36, 0, -157, -323], "mean_distance_from_C_to_its_4_nearest_Si_Å": [1.96, 1.953, 1.956, 1.956, 1.958]}, "barrier_eV": [0.864, 0.762, 0.675, 0.688, 0.717]}, "uniaxial_stress_along_[1 1 0]_unless_another_is_named": {"strain_%": [-1.0, 0.0, 1.0], "stress_GPa": [-1.76, 0.0, 1.69], "volume_change_per_unit_strain": 0.59, "lowest_form": {"direction": ["[0 1 1]", null, "[1 1 0]"], "change_in_formation_energy_meV": [-107, 0, -78], "mean_distance_from_C_to_its_3_nearest_Si_Å": [1.782, 1.785, 1.787]}, "saddle": {"direction": ["[1 0 1]", null, "[1 -1 0]"], "change_in_formation_energy_meV": [-61, 0, -86], "mean_distance_from_C_to_its_4_nearest_Si_Å": [1.954, 1.956, 1.958]}, "barrier_eV": [0.721, 0.675, 0.668]}}, "run_times": ["r²SCAN relaxation and search for lower states of the perfect supercell, in the DFT code (256 atoms): 158 s on 16 vCPUs (AMD EPYC).", "r²SCAN relaxation and search for lower states, in the DFT code (257 atoms): 184 s on 16 vCPUs (AMD EPYC).", "r²SCAN relaxations and searches for lower states under strain of the perfect supercell, in the DFT code, 8 runs (256 atoms): 170 to 340 s each on 16 vCPUs (AMD EPYC).", "r²SCAN relaxations and searches for lower states under strain, in the DFT code (257 atoms): 1,129 s on 16 vCPUs (AMD EPYC).", "r²SCAN saddle search and search for lower states, in the DFT code (257 atoms): 655 s on 16 vCPUs (AMD EPYC).", "r²SCAN saddle searches and searches for lower states under strain, in the DFT code (257 atoms): 2,049 s on 16 vCPUs (AMD EPYC).", "HSE06 relaxation and search for lower states of the perfect supercell, in the DFT code (256 atoms): 30 s on one H200.", "HSE06 relaxation and search for lower states, in the DFT code (257 atoms): 41 s on one H200.", "HSE06 saddle search and search for lower states, in the DFT code (257 atoms): 38 s on one H200.", "PBEsol relaxation and search for lower states of the perfect supercell, in the DFT code (256 atoms): 60 s on 16 vCPUs (AMD EPYC).", "PBEsol relaxation and search for lower states, in the DFT code (257 atoms): 87 s on 16 vCPUs (AMD EPYC).", "PBEsol saddle search and search for lower states, in the DFT code (257 atoms): 85 s on 16 vCPUs (AMD EPYC)."]}